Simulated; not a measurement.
{"material": "Si₀.₂₈₁₂₅Ge₀.₆₅₆₂₅Sn₀.₀₆₂₅/Si₀.₅₆₂₅Ge₀.₄₃₇₅ on Ge(001)", "family": "junctions of silicon, germanium and tin", "design": {"substrate": "Ge", "face": "001", "first": "Si0.28125Ge0.65625Sn0.0625", "second": "Si0.5625Ge0.4375"}, "junction": "Si₀.₂₈₁₂₅Ge₀.₆₅₆₂₅Sn₀.₀₆₂₅/Si₀.₅₆₂₅Ge₀.₄₃₇₅ on Ge(001)", "substrate": "Ge", "face": "001", "method": "VASP. Each layer is strained to the substrate's lattice and relaxed in r²SCAN+rVV10. Its band edges are HSE06's, plus the shift that spin–orbit coupling gives the valence edge in r²SCAN. A superlattice of the two, relaxed in r²SCAN, lines them up. An alloy's conduction edge is the centre of its lowest unfolded valley. Its valence edge comes from the centre of its cell's three top levels, split again by the standard three-band formula, with its parents' calculated splitting under this strain and the cell's own strength of spin–orbit coupling.", "check_against_measurements": {"summary": "Against 19 measured junctions on (001), the barrier for holes missed by 0.10 eV on average, which passed narrowly. Most were measured by only one laboratory each, 17 have pure silicon as one side, and only three differ in tin, by up to 10%. The four barriers for electrons all join silicon to alloys with at most 35% germanium, so those in germanium-rich or tin alloys are unchecked, as are junctions of germanium with its tin alloys, the (110) face and the gaps.", "properties": {"barrier for holes": {"bar": "met", "least_change_taken_as_resolved": "0.2 eV"}, "barrier for electrons": {"bar": "missed, with only four measured junctions against the six needed, though those were 0.05 eV off on average", "least_change_taken_as_resolved": "0.2 eV"}}}, "limits": "The atoms are at rest and the interfaces abrupt. Each layer is taken as coherent and uniform, whether or not it could be grown so. This method's gaps are mostly too small, by up to about 0.3 eV in cubic III–V compounds, 0.5 in cubic II–VI ones and 0.9 in ZnO, so it can close a narrow gap that is really open. Against the centre of the top levels in cells of 256 atoms, in r²SCAN without spin–orbit coupling, an alloy's valence edge was mostly within 0.04 eV, but up to 0.12 too low in alloys of very unlike anions, whose highest, partly localised level lay up to 0.18 above it. The small cell also mixes the valleys, so the conduction edge can lie 0.3 eV above the cell's lowest level, and is then uncertain by about 0.1.", "definition": "A barrier is the step in energy that a carrier meets in passing from the first layer into the second, as the mean of the superlattice's two interfaces. For electrons it is the second layer's conduction edge less the first's, and for holes the first layer's valence edge less the second's.", "barriers_eV": {"HSE06": {"electrons": -0.371, "holes": 0.106}, "HSE06 with spin–orbit coupling": {"electrons": -0.371, "holes": 0.176}}, "alignment_as_calculated": "of type II, with electrons in the second layer and holes in the first, whose edges lie 0.46 eV apart, though its smaller barrier is near enough to zero for the method's error to change the type", "first_layer": {"material": "Si0.28125Ge0.65625Sn0.0625", "cell": "one special quasirandom structure of 32 atoms", "unstrained_a_by_Vegards_law_A": 5.644, "mean_strain_in_plane_percent": 0.11, "strain_along_growth_axis_percent": -0.21, "mean_tensile_stress_in_plane_GPa": 0.3, "mean_bond_lengths_A": {"Ge–Ge": 2.449, "Ge–Sn": 2.578, "Si–Ge": 2.414, "Si–Si": 2.375, "Si–Sn": 2.54}, "band_gap_eV": {"HSE06": 0.919, "HSE06 with spin–orbit coupling": 0.835}, "HSE06_valleys_above_conduction_edge_eV": {"Δ": [0.08, 0.08, 0.0], "L": [0.13, 0.09, 0.11, 0.12], "X": [0.19, 0.16, 0.1], "Γ": [0.56]}, "splitting_of_top_two_valence_bands_from_its_parents_under_this_strain_eV": 0.009, "small_cells_own_highest_level_above_the_valence_edge_eV": 0.011, "structure_before_relaxing": {"cell_A": [[7.99, 0.0, 0.0], [0.0, 7.99, 0.0], [0.0, 0.0, 11.277]], "symbols": ["Si", "Ge", "Ge", "Ge", "Sn", "Ge", "Ge", "Si", "Si", "Ge", "Si", "Ge", "Si", "Ge", "Si", "Ge", "Ge", "Sn", "Ge", "Ge", "Ge", "Si", "Ge", "Ge", "Ge", "Ge", "Ge", "Ge", "Ge", "Ge", "Si", "Si"], "positions_A": [[0.0, 0.0, 0.705], [1.998, 0.0, 2.114], [1.998, 1.998, 3.524], [0.0, 1.998, 4.934], [0.0, 0.0, 6.343], [1.998, 0.0, 7.753], [1.998, 1.998, 9.162], [0.0, 1.998, 10.572], [0.0, 3.995, 0.705], [1.998, 3.995, 2.114], [1.998, 5.993, 3.524], [0.0, 5.993, 4.934], [0.0, 3.995, 6.343], [1.998, 3.995, 7.753], [1.998, 5.993, 9.162], [0.0, 5.993, 10.572], [3.995, 0.0, 0.705], [5.993, 0.0, 2.114], [5.993, 1.998, 3.524], [3.995, 1.998, 4.934], [3.995, 0.0, 6.343], [5.993, 0.0, 7.753], [5.993, 1.998, 9.162], [3.995, 1.998, 10.572], [3.995, 3.995, 0.705], [5.993, 3.995, 2.114], [5.993, 5.993, 3.524], [3.995, 5.993, 4.934], [3.995, 3.995, 6.343], [5.993, 3.995, 7.753], [5.993, 5.993, 9.162], [3.995, 5.993, 10.572]]}, "structure_after_relaxing": {"cell_A": [[7.99, 0.0, 0.0], [0.0, 7.99, 0.0], [0.0, 0.0, 11.265]], "symbols": ["Si", "Ge", "Ge", "Ge", "Sn", "Ge", "Ge", "Si", "Si", "Ge", "Si", "Ge", "Si", "Ge", "Si", "Ge", "Ge", "Sn", "Ge", "Ge", "Ge", "Si", "Ge", "Ge", "Ge", "Ge", "Ge", "Ge", "Ge", "Ge", "Si", "Si"], "positions_A": [[0.092, 0.015, 0.6], [1.966, -0.031, 2.091], [2.006, 2.015, 3.489], [0.016, 2.123, 4.919], [-0.021, -0.017, 6.367], [2.078, -0.028, 7.86], [1.974, 2.033, 9.179], [0.018, 2.007, 10.581], [0.003, 3.981, 0.67], [1.987, 4.025, 2.069], [1.996, 5.974, 3.485], [0.044, 5.869, 4.879], [0.02, 4.015, 6.363], [1.965, 4.026, 7.762], [2.027, 5.959, 9.18], [0.013, 5.982, 10.532], [3.905, -0.042, 0.601], [6.021, 0.001, 2.081], [5.984, 2.106, 3.565], [3.982, 2.012, 4.963], [4.016, -0.01, 6.379], [5.909, -0.033, 7.855], [6.015, 1.987, 9.182], [3.979, 2.026, 10.555], [3.995, 4.032, 0.672], [6.006, 4.001, 2.054], [5.993, 5.89, 3.561], [3.956, 5.977, 4.924], [3.972, 4.005, 6.374], [6.021, 4.027, 7.755], [5.962, 5.999, 9.18], [3.984, 5.958, 10.506]]}}, "second_layer": {"material": "Si0.5625Ge0.4375", "cell": "one special quasirandom structure of 32 atoms", "unstrained_a_by_Vegards_law_A": 5.527, "mean_strain_in_plane_percent": 2.23, "strain_along_growth_axis_percent": -1.86, "mean_tensile_stress_in_plane_GPa": 3.7, "mean_bond_lengths_A": {"Ge–Ge": 2.46, "Si–Ge": 2.42, "Si–Si": 2.38}, "band_gap_eV": {"HSE06": 0.655, "HSE06 with spin–orbit coupling": 0.64}, "HSE06_valleys_above_conduction_edge_eV": {"Δ": [0.39, 0.39, 0.0], "X": [0.48, 0.5, 0.18], "L": [0.58, 0.58, 0.58, 0.58], "Γ": [1.54]}, "splitting_of_top_two_valence_bands_from_its_parents_under_this_strain_eV": 0.25, "small_cells_own_highest_level_above_the_valence_edge_eV": -0.009, "structure_before_relaxing": {"cell_A": [[7.99, 0.0, 0.0], [0.0, 7.99, 0.0], [0.0, 0.0, 10.828]], "symbols": ["Si", "Si", "Ge", "Si", "Si", "Si", "Ge", "Si", "Ge", "Si", "Si", "Si", "Ge", "Ge", "Si", "Ge", "Si", "Si", "Si", "Si", "Si", "Ge", "Si", "Ge", "Ge", "Ge", "Si", "Ge", "Ge", "Ge", "Si", "Ge"], "positions_A": [[0.0, 0.0, 0.677], [1.998, 0.0, 2.03], [1.998, 1.998, 3.384], [0.0, 1.998, 4.737], [0.0, 0.0, 6.091], [1.998, 0.0, 7.444], [1.998, 1.998, 8.797], [0.0, 1.998, 10.151], [0.0, 3.995, 0.677], [1.998, 3.995, 2.03], [1.998, 5.993, 3.384], [0.0, 5.993, 4.737], [0.0, 3.995, 6.091], [1.998, 3.995, 7.444], [1.998, 5.993, 8.797], [0.0, 5.993, 10.151], [3.995, 0.0, 0.677], [5.993, 0.0, 2.03], [5.993, 1.998, 3.384], [3.995, 1.998, 4.737], [3.995, 0.0, 6.091], [5.993, 0.0, 7.444], [5.993, 1.998, 8.797], [3.995, 1.998, 10.151], [3.995, 3.995, 0.677], [5.993, 3.995, 2.03], [5.993, 5.993, 3.384], [3.995, 5.993, 4.737], [3.995, 3.995, 6.091], [5.993, 3.995, 7.444], [5.993, 5.993, 8.797], [3.995, 5.993, 10.151]]}, "structure_after_relaxing": {"cell_A": [[7.99, 0.0, 0.0], [0.0, 7.99, 0.0], [0.0, 0.0, 10.849]], "symbols": ["Si", "Si", "Ge", "Si", "Si", "Si", "Ge", "Si", "Ge", "Si", "Si", "Si", "Ge", "Ge", "Si", "Ge", "Si", "Si", "Si", "Si", "Si", "Ge", "Si", "Ge", "Ge", "Ge", "Si", "Ge", "Ge", "Ge", "Si", "Ge"], "positions_A": [[-0.007, 0.021, 0.703], [1.99, -0.018, 2.013], [1.998, 1.982, 3.39], [-0.017, 1.96, 4.741], [0.022, -0.006, 6.075], [1.991, -0.017, 7.414], [1.967, 1.953, 8.815], [-0.018, 1.96, 10.189], [0.023, 3.972, 0.678], [1.989, 4.013, 2.064], [1.968, 6.008, 3.361], [0.002, 6.031, 4.712], [-0.009, 4.003, 6.048], [1.989, 4.015, 7.467], [1.997, 6.037, 8.786], [0.003, 6.031, 10.158], [4.001, -0.007, 0.729], [5.999, 0.002, 2.041], [5.993, 1.951, 3.419], [4.013, 1.959, 4.743], [3.974, 0.021, 6.102], [6.001, 0.003, 7.442], [6.022, 1.981, 8.843], [4.015, 1.961, 10.191], [3.973, 4.005, 0.707], [6.002, 3.992, 2.097], [6.021, 6.037, 3.391], [3.992, 6.03, 4.714], [4.004, 3.971, 6.078], [6.002, 3.991, 7.499], [5.993, 6.008, 8.814], [3.992, 6.033, 10.158]]}}, "superlattice_before_relaxing": {"cell_A": [[7.99, 0.0, 0.0], [0.0, 7.99, 0.0], [0.0, 0.0, 33.17]], "symbols": ["Si", "Ge", "Ge", "Ge", "Sn", "Ge", "Ge", "Si", "Si", "Ge", "Si", "Ge", "Si", "Ge", "Si", "Ge", "Ge", "Sn", "Ge", "Ge", "Ge", "Si", "Ge", "Ge", "Ge", "Ge", "Ge", "Ge", "Ge", "Ge", "Si", "Si", "Si", "Ge", "Ge", "Ge", "Si", "Ge", "Si", "Ge", "Ge", "Sn", "Ge", "Ge", "Ge", "Ge", "Ge", "Ge", "Si", "Si", "Ge", "Si", "Si", "Si", "Ge", "Si", "Ge", "Si", "Si", "Si", "Ge", "Ge", "Si", "Ge", "Si", "Si", "Si", "Si", "Si", "Ge", "Si", "Ge", "Ge", "Ge", "Si", "Ge", "Ge", "Ge", "Si", "Ge", "Si", "Si", "Ge", "Si", "Ge", "Si", "Si", "Si", "Si", "Si", "Si", "Si", "Ge", "Ge", "Si", "Ge"], "positions_A": [[0.092, 0.015, 0.6], [1.966, 7.959, 2.091], [2.006, 2.015, 3.489], [0.016, 2.123, 4.919], [7.97, 7.974, 6.367], [2.078, 7.962, 7.86], [1.974, 2.033, 9.179], [0.018, 2.007, 10.581], [0.003, 3.981, 0.67], [1.987, 4.025, 2.069], [1.996, 5.974, 3.485], [0.044, 5.869, 4.879], [0.02, 4.015, 6.363], [1.965, 4.026, 7.762], [2.027, 5.959, 9.18], [0.013, 5.982, 10.532], [3.905, 7.948, 0.601], [6.021, 0.001, 2.081], [5.984, 2.106, 3.565], [3.982, 2.012, 4.963], [4.016, 7.98, 6.379], [5.909, 7.958, 7.855], [6.015, 1.987, 9.182], [3.979, 2.026, 10.555], [3.995, 4.032, 0.672], [6.006, 4.001, 2.054], [5.993, 5.89, 3.561], [3.956, 5.977, 4.924], [3.972, 4.005, 6.374], [6.021, 4.027, 7.755], [5.962, 5.999, 9.18], [3.984, 5.958, 10.506], [0.092, 0.015, 11.865], [1.966, 7.959, 13.356], [2.006, 2.015, 14.753], [0.016, 2.123, 16.184], [0.003, 3.981, 11.935], [1.987, 4.025, 13.334], [1.996, 5.974, 14.749], [0.044, 5.869, 16.144], [3.905, 7.948, 11.865], [6.021, 0.001, 13.346], [5.984, 2.106, 14.83], [3.982, 2.012, 16.228], [3.995, 4.032, 11.937], [6.006, 4.001, 13.318], [5.993, 5.89, 14.826], [3.956, 5.977, 16.188], [7.983, 0.021, 17.6], [1.99, 7.973, 18.91], [1.998, 1.982, 20.287], [7.973, 1.96, 21.638], [0.022, 7.984, 22.972], [1.991, 7.973, 24.311], [1.967, 1.953, 25.712], [7.972, 1.96, 27.086], [0.023, 3.972, 17.575], [1.989, 4.013, 18.961], [1.968, 6.008, 20.258], [0.002, 6.031, 21.609], [7.981, 4.003, 22.945], [1.989, 4.015, 24.364], [1.997, 6.037, 25.683], [0.003, 6.031, 27.055], [4.001, 7.983, 17.626], [5.999, 0.002, 18.938], [5.993, 1.951, 20.316], [4.013, 1.959, 21.64], [3.974, 0.021, 22.999], [6.001, 0.003, 24.339], [6.022, 1.981, 25.74], [4.015, 1.961, 27.088], [3.973, 4.005, 17.604], [6.002, 3.992, 18.994], [6.021, 6.037, 20.288], [3.992, 6.03, 21.61], [4.004, 3.971, 22.975], [6.002, 3.991, 24.396], [5.993, 6.008, 25.711], [3.992, 6.033, 27.055], [7.983, 0.021, 28.449], [1.99, 7.973, 29.758], [1.998, 1.982, 31.136], [7.973, 1.96, 32.487], [0.023, 3.972, 28.424], [1.989, 4.013, 29.81], [1.968, 6.008, 31.107], [0.002, 6.031, 32.458], [4.001, 7.983, 28.475], [5.999, 0.002, 29.787], [5.993, 1.951, 31.165], [4.013, 1.959, 32.489], [3.973, 4.005, 28.453], [6.002, 3.992, 29.843], [6.021, 6.037, 31.136], [3.992, 6.03, 32.459]]}, "superlattice_after_relaxing": {"cell_A": [[7.99, 0.0, 0.0], [0.0, 7.99, 0.0], [0.0, 0.0, 33.17]], "symbols": ["Si", "Ge", "Ge", "Ge", "Sn", "Ge", "Ge", "Si", "Si", "Ge", "Si", "Ge", "Si", "Ge", "Si", "Ge", "Ge", "Sn", "Ge", "Ge", "Ge", "Si", "Ge", "Ge", "Ge", "Ge", "Ge", "Ge", "Ge", "Ge", "Si", "Si", "Si", "Ge", "Ge", "Ge", "Si", "Ge", "Si", "Ge", "Ge", "Sn", "Ge", "Ge", "Ge", "Ge", "Ge", "Ge", "Si", "Si", "Ge", "Si", "Si", "Si", "Ge", "Si", "Ge", "Si", "Si", "Si", "Ge", "Ge", "Si", "Ge", "Si", "Si", "Si", "Si", "Si", "Ge", "Si", "Ge", "Ge", "Ge", "Si", "Ge", "Ge", "Ge", "Si", "Ge", "Si", "Si", "Ge", "Si", "Ge", "Si", "Si", "Si", "Si", "Si", "Si", "Si", "Ge", "Ge", "Si", "Ge"], "positions_A": [[0.103, -0.007, 0.606], [1.962, 7.968, 2.114], [1.996, 2.019, 3.507], [0.014, 2.127, 4.942], [7.967, 7.965, 6.376], [2.079, 7.96, 7.874], [1.973, 2.038, 9.191], [0.014, 2.01, 10.587], [0.011, 4.001, 0.67], [1.995, 4.015, 2.066], [2.007, 5.968, 3.483], [0.044, 5.862, 4.87], [0.019, 4.021, 6.372], [1.965, 4.027, 7.767], [2.028, 5.952, 9.193], [0.008, 5.977, 10.536], [3.902, 8.011, 0.637], [6.032, 0.003, 2.093], [5.995, 2.111, 3.573], [3.985, 2.01, 4.966], [4.017, 7.979, 6.388], [5.905, 7.955, 7.869], [6.012, 1.993, 9.19], [3.979, 2.04, 10.573], [3.992, 3.974, 0.641], [6.002, 3.996, 2.042], [5.983, 5.882, 3.557], [3.956, 5.974, 4.932], [3.973, 4.001, 6.378], [6.021, 4.028, 7.758], [5.957, 5.991, 9.188], [3.984, 5.943, 10.521], [0.086, 0.014, 11.858], [1.968, 7.953, 13.33], [1.99, 1.982, 14.746], [0.024, 1.98, 16.213], [-0.002, 3.981, 11.948], [1.958, 4.028, 13.372], [1.974, 6.004, 14.76], [0.045, 6.009, 16.212], [3.905, 7.944, 11.849], [6.012, -0.002, 13.333], [5.991, 2.076, 14.852], [3.964, 1.987, 16.212], [3.996, 4.035, 11.992], [6.03, 4.001, 13.372], [6.01, 5.918, 14.855], [3.945, 6.006, 16.171], [7.994, -0.0, 17.586], [1.996, 7.969, 18.896], [2.001, 1.971, 20.289], [7.967, 1.956, 21.623], [0.018, 7.986, 22.962], [1.991, 7.975, 24.299], [1.969, 1.951, 25.705], [7.969, 1.956, 27.072], [0.052, 3.993, 17.612], [1.995, 4.017, 19.001], [1.974, 6.019, 20.268], [-0.004, 6.038, 21.596], [7.979, 4.003, 22.93], [1.991, 4.015, 24.352], [1.999, 6.041, 25.674], [0.0, 6.038, 27.041], [3.987, 7.98, 17.573], [5.991, -0.001, 18.898], [5.99, 1.947, 20.29], [4.019, 1.953, 21.63], [3.979, 0.024, 22.995], [6.001, 0.005, 24.331], [6.022, 1.977, 25.731], [4.02, 1.956, 27.086], [3.939, 4.008, 17.605], [5.991, 3.995, 18.973], [6.014, 6.042, 20.267], [3.998, 6.038, 21.609], [4.009, 3.97, 22.963], [6.002, 3.991, 24.389], [5.993, 6.014, 25.7], [3.997, 6.041, 27.051], [7.983, 0.023, 28.443], [1.982, 7.976, 29.759], [1.988, 2.014, 31.105], [8.0, 2.004, 32.508], [0.016, 3.973, 28.395], [1.984, 4.016, 29.761], [1.956, 5.984, 31.074], [0.03, 5.985, 32.48], [4.006, 7.984, 28.488], [6.013, 0.004, 29.803], [6.008, 1.962, 31.179], [3.993, 1.993, 32.451], [3.984, 4.007, 28.438], [6.012, 3.993, 29.837], [6.039, 6.029, 31.148], [3.973, 5.997, 32.413]]}, "run_times": ["r²SCAN+rVV10 relaxation of a strained layer in VASP, 2 runs (32 atoms): 1,375 to 1,909 s each on 16 vCPUs (AMD EPYC).", "r²SCAN and HSE06 levels of a strained layer in VASP, 2 runs (32 atoms): 1,214 to 3,262 s each on 16 vCPUs (AMD EPYC, Intel Xeon).", "r²SCAN levels of a strained layer, without and with spin–orbit coupling, in VASP, 2 runs (32 atoms): 579 to 686 s each on 16 vCPUs (AMD EPYC, Intel Xeon).", "r²SCAN relaxation of the superlattice in VASP (96 atoms): 1,069 s on 60 vCPUs (AMD EPYC)."]}